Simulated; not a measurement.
{"formula": "HgRhTeO6", "space_group": "C2/c", "property": "effective masses", "method": {"name": "r²SCAN without spin–orbit coupling or phonons, as the bare bands' conductivity masses, averaged over each edge's carriers at 300 K", "program": "The DFT code and BoltzTraP2 26.3.1", "known_error": "We have no test on magnets, whose masses depend strongly on the functional."}, "notes": ["A carrier's mass is the harmonic mean over directions.", "The distance to the next band is the least at one k-point, among the states within 0.1 eV of the edge.", "A density-of-states mass is that of one band with both spins which would hold as many carriers.", "Spin–orbit coupling on its heavy atoms can change the masses markedly.", "The moments are held in their order, which a real crystal may have lost at 300 K. Another order, even of nearly the same energy, can halve or double a heavy mass.", "Coordinates of k are in the reciprocal axes of the conventional cell.", "The remaining notes are on the crystal's structure and ground state.", "The magnetic orders were compared without spin–orbit coupling, which is strong on Rh, and can change which is lowest.", "r²SCAN can choose the wrong magnetic order, or give one to a crystal that really has none."], "caution": "Some of these results are doubtful; see the notes after them.", "values": {"electron_mass_mₑ": 2.9, "electron_masses_by_direction_mₑ": {"at 9° from the normal to the bc plane": 1.6, "along b": 4.8, "at 9° from c": 5.2}, "electron_density_of_states_mass_mₑ": 2.9, "effective_density_of_conduction_states_at_300_K_per_cm3": 1.2e+20, "conduction_bottom_at": "near k = (0, 0.33, 0)", "distance_to_the_next_conduction_band_of_its_spin_eV": 0.0, "distance_to_the_conduction_bottom_of_the_other_spin_eV": 0.94, "hole_mass_mₑ": 1.4, "hole_masses_by_direction_mₑ": {"at 30° from [10−1]": 0.59, "at 4° from [101]": 3.0, "along b": 8.2}, "hole_density_of_states_mass_mₑ": 2.2, "effective_density_of_valence_states_at_300_K_per_cm3": 8.1e+19, "valence_top_at": "near k = (0, 0.56, 0)", "distance_to_the_next_valence_band_of_its_spin_eV": 0.05, "distance_to_the_valence_top_of_the_other_spin_eV": 0.25}, "structure": {"cell": {"a": 5.242, "b": 8.961, "c": 9.835, "beta": 90.13}, "sites": [["Hg", "4a", 0, 0, 0], ["Rh", "4e", 0, 0.3394, 0.25], ["Te", "4e", 0, 0.6769, 0.25], ["O", "8f", 0.1326, 0.4864, 0.6431], ["O", "8f", 0.1784, 0.1771, 0.6393], ["O", "8f", 0.1879, 0.1973, 0.1401]], "relaxed_in": "r²SCAN", "starting_structure": "a calculated one from the Alexandria database"}, "ground_state": {"method": "r²SCAN", "program": "dft", "energy_above_hull_meV_per_atom": 30, "magnetic_order": "ferromagnetic"}, "notes_on_the_results": {"notes": ["HSE06 puts the conduction bottom near k = (0, 0.56, 0), so the electrons' masses may differ from these.", "The gap of these bands, 0.12 eV, is well under HSE06's, 1.46, but HSE06 can overstate the gaps of such compounds, so either may be the nearer.", "The real crystal may be a metal, without these band edges.", "The remaining notes are on the crystal's structure and ground state.", "The crystal's relaxation began in space group P-31c with 18 atoms in the primitive cell, and didn't keep that symmetry.", "Without a U, the gap in r²SCAN of a compound with moments on an open d shell can be several times too narrow."]}, "run_times": {"this_property": ["r²SCAN single point with band energies, 6 runs (18 atoms, 180 k-points, spin-polarised): from 20 s (bands at 2 k-points) to 71 s (bands at 320 k-points) on 16 vCPUs (Intel Xeon), summing to 5.0 min.", "BoltzTraP2, band interpolation and Boltzmann transport (18 atoms, 9 bands, 592 irreducible k-points): 8 s on 4 vCPUs (AMD EPYC).", "Together these used 80 vCPU-minutes."]}}